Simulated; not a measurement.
{"formula": "Ag5OF4", "space_group": "I4/m", "property": "magnetic ground state among collinear orders", "method": {"name": "r²SCAN", "program": "dft", "known_error": "On oxides and halides that come out as metals without a U in our tests, it told rightly whether a magnet has a net moment or is an antiferromagnet in 25 of 44, and gave moments to 32 of 38 that have no magnetic order. Its competing phases and elements may have used any of our builds. Put on one zero, their energies agreed within 0.13 meV per atom in nine of ten, but about one magnetic run in fifty ended in another state."}, "notes": ["The moments are spins alone, and a site's is that within a sphere whose radius is about 0.4 of its atom's shortest bond.", "A label such as Ag1 counts that element's sites, in the structure's order.", "Without a U, r²SCAN can turn an insulating oxide or halide with moments into a metal.", "r²SCAN can give a metal moments that are too large, or that the real one lacks, and can choose the wrong order."], "caution": "Some of these results are doubtful; see the notes after them.", "values": {"magnetic_order": "ferromagnetic", "kind_of_order_is_decided_in_this_method": false, "net_moment_μB_per_formula_unit": 1.0, "magnetisation_T": 0.082, "site_moments_μB": {"Ag1": 0.13, "Ag2": 0.11, "O": 0.32, "F": 0.03}, "spin_polarisation_at_fermi_level_percent": -84, "list_of_orders": [{"order": "parallel spins", "energy_meV_per_magnetic_atom": 0}, {"order": "spins opposed in none of the O–O pairs at 4.81 Å and half at 5.93 Å", "energy_meV_per_magnetic_atom": 2.0}, {"order": "spins opposed in none of the O–O pairs at 4.81 Å and all at 5.93 Å", "energy_meV_per_magnetic_atom": 8.0}, {"order": "spins opposed in half of the O–O pairs at 4.81 Å and 1/4 at 5.93 Å (0.2 μB on O)", "energy_meV_per_magnetic_atom": 22}]}, "structure": {"cell": {"a": 7.67, "c": 4.811}, "sites": [["Ag", "2a", 0, 0, 0], ["Ag", "8h", 0.2267, 0.3978, 0], ["O", "2b", 0, 0, 0.5], ["F", "8h", 0.0575, 0.6881, 0]], "relaxed_in": "r²SCAN", "starting_structure": "a calculated one from the Alexandria database"}, "ground_state": {"method": "r²SCAN", "program": "dft", "energy_above_hull_meV_per_atom": 41}, "notes_on_the_results": {"notes": ["By their coarse meshes of k-points, the list's energies can be several meV off.", "The polarisation is averaged over about 0.1 eV, and is negative since it favours the minority spin.", "In a separate calculation of its elastic constants at 0 K, a strain lowered the structure's energy, so it came out mechanically unstable. These values are for it undistorted.", "The magnetic order is undecided, since the lowest states are too close to rank with confidence. One of them has opposed spins and no net moment, and the values are for another.", "This is the lowest state found from 12 collinear starts. The list's distances and energies, per O, are from rougher runs with fewer k-points, on the structure relaxed from parallel spins. With the full k-points, and relaxed only where that promised a gain, the best other state lies 0.9 meV per O higher. The list leaves out the state without moments, which lies at +27."]}}